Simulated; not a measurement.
{"formula": "SrPdSn", "space_group": "Pnma", "property": "relaxed structure and formation energy", "method": {"name": "r²SCAN", "program": "dft", "known_error": "On alloys and other crystals with few anions or none in our tests, it missed measured formation enthalpies by 0.05 eV per atom and volumes by 1.5% on average. Its competing phases and elements may have used any of our builds. Put on one zero, their energies agreed within 0.13 meV per atom in nine of ten, but about one magnetic run in fifty ended in another state."}, "notes": ["A learned potential took the relaxation's first steps, and DFT finished it. No distortion of lower symmetry was looked for, except any that an order of spins or orbitals brings, so the crystal may be unstable against one.", "The values with spin–orbit coupling rest on a further run, with no atom moved. All the others leave it out.", "The hull is built from a list of measured and predicted phases of these elements, in the same method. Most of those were relaxed by a learned potential and then loosely by DFT, which in a few left the potential's cell as it was.", "In our tests the cohesive energies of 22 transition metals missed by 0.4 eV per atom on average, and a compound carries its elements' errors in proportion.", "The states at the Fermi level are averaged over about 0.1 eV.", "The formation energy is relative to fcc Sr (ferromagnetic in r²SCAN, unlike the real metal; the moments lower that metal by about 8 meV per Sr atom), fcc Pd (ferromagnetic in r²SCAN, unlike the real metal; the moments lower that metal by about 10 meV per Pd atom) and grey Sn.", "r²SCAN puts grey tin, the reference for Sn, about 0.1 eV per atom too far below white tin, the metal (against the real difference in Mehl et al., arXiv:2010.07168). So a metal's formation energy can be about 0.1 eV too high for each Sn atom, as our fit to measured intermetallics also finds, with a wide scatter. That changes its energy above the hull only where elemental Sn is a competing phase."], "values": {"formation_energy_eV_per_atom": -0.789, "energy_above_hull_meV_per_atom": 19, "cohesive_energy_eV_per_atom": 3.84, "band_gap_eV": 0.0, "states_at_fermi_level_per_eV_per_atom": 0.38, "unenhanced_sommerfeld_coefficient_mJ_per_K2_per_mol_of_atoms": 0.9, "density_g_per_cm3": 6.98, "volume_Å3_per_atom": 24.8, "magnetic_order": "none", "formation_energy_with_spin_orbit_eV_per_atom": -0.787, "band_gap_with_spin_orbit_eV": 0.0, "states_at_fermi_level_with_spin_orbit_per_eV_per_atom": 0.39, "dimensions_of_bonding": 3, "is_polar": false, "nearest_neighbours_Å": {"Pd–Sn": 2.79, "Sr–Pd": 3.17}, "neighbours": {"Sr": "6 Pd at 3.17 to 3.83 Å, 6 Sn at 3.35 to 3.52 Å and 2 Sr at 3.81 Å", "Pd": "4 Sn (2 at 2.79 and 2 at 2.82 Å) and 5 Sr (1 at 3.17, 2 at 3.23 and 2 at 3.51 Å)", "Sn": "4 Pd (2 at 2.79 and 2 at 2.82 Å) and 6 Sr at 3.35 to 3.52 Å"}, "shortest_distances_of_other_pairs_Å": {"Sn–Sn": 3.66}, "lowest_mixture_of_other_formulas": [{"formula": "Sr4Pd4Sn3", "space_group": "C2/c", "share_of_atoms": 0.611, "formation_energy_eV_per_atom": -0.803, "structure_is_by_analogy": true}, {"formula": "SrPd2Sn2", "space_group": "P2_1/m", "share_of_atoms": 0.278, "formation_energy_eV_per_atom": -0.747, "structure_is_from": "OQMD"}, {"formula": "SrSn", "space_group": "Cmcm", "share_of_atoms": 0.111, "formation_energy_eV_per_atom": -0.795, "structure_is_from": "the Materials Project"}], "energy_above_that_mixture_meV_per_atom": -3}, "structure": {"cell": {"a": 7.704, "b": 4.782, "c": 8.077}, "sites": [["Sr", "4c", 0.0229, 0.25, 0.1824], ["Pd", "4c", 0.301, 0.25, 0.8935], ["Sn", "4c", 0.1618, 0.25, 0.5749]], "relaxed_in": "r²SCAN", "before_relaxation": {"source": "a calculated one from the Alexandria database", "space_group": "Pnma", "cell": {"a": 7.722, "b": 4.793, "c": 8.19}, "sites": [["Sr", "4c", 0.0226, 0.25, 0.1831], ["Pd", "4c", 0.2974, 0.25, 0.892], ["Sn", "4c", 0.1614, 0.25, 0.5735]]}}, "notes_on_the_results": {"notes": ["The crystal lies 19 meV per atom above another structure of this formula, one from Alexandria in space group P2_1/c. That structure has a formation energy of −0.808 eV per atom and 26.7 Å³ per atom, and is listed with 12 atoms in its primitive cell. On its own mesh of k-points, that structure's gap is zero in r²SCAN.", "The relaxed crystal is itself among the listed phases, one built by analogy with a form of SrPtSn.", "No lower state came from starting with parallel or opposed spins."]}, "run_times": {"relaxation_and_ground_state": ["The learned potential PET-MAD, first guess at the structure, which DFT may not use (12 atoms): 15 s on 4 vCPUs (AMD EPYC).", "r²SCAN single point, 8 runs (12 atoms): from 15 s (120 k-points, light settings) to 31 s (120 k-points, spin-polarised, light settings) on 4 vCPUs (AMD EPYC), summing to 2.9 min.", "r²SCAN single point, 4 runs: from 8 s (12 atoms, 120 k-points, spin-polarised, light settings) to 21 s (24 atoms, 64 k-points, spin-polarised, light settings) on 16 vCPUs (AMD EPYC), summing to 62 s.", "r²SCAN relaxation (12 atoms, 128 k-points, 6 steps): 14 s on 16 vCPUs (AMD EPYC).", "r²SCAN single point with band energies (12 atoms, 160 k-points, bands at 160 k-points): 22 s on 16 vCPUs (AMD EPYC).", "r²SCAN single point with density of states (12 atoms, 72 k-points, 576-point k-mesh for the density of states): 18 s on 16 vCPUs (AMD EPYC).", "r²SCAN+SOC single point with density of states (12 atoms, 72 k-points, 576-point k-mesh for the density of states): 44 s on 16 vCPUs (AMD EPYC).", "Together these used 55 vCPU-minutes."]}}